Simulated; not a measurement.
{"property": "local vibrational modes of a defect", "host": "bixbyite In₂O₃", "formula": "In2O3", "defect": "Al on a site of In paired with Ga on a site of In", "symbol": "Al_In–Ga_In", "charge": "+1", "space_group_of_the_host": "Ia-3", "series": ["Local modes of Al on a site of In paired with another defect, in bixbyite In₂O₃", "Local modes of Al_In–Ga_In in bixbyite In₂O₃, by charge", "Local modes of Al_In–Ga_In(+1) across hosts"], "method": "Every value is calculated by DFT, and not measured, in the plane-wave PAW program VASP 6.6.1, and is in the meta-GGA r²SCAN unless it's under another method's name. The cell has 160 sites, on the lattice of r²SCAN in our DFT code, with one mean-value k-point, a cutoff of 500 eV and the PAW files Al, Ga_d_GW, In_d and O_GW_new. Its charge has a uniform background, and its forces no correction for that. Each run began with a rough one in PBEsol, from neutral atoms, whose mismatch in charge can set off a BRMIX warning there. The form and spin that it starts from were the lowest at this charge in HSE06, in a search of many sites, shapes and spins in our DFT code, on an earlier build, in which this charge is stable for some Fermi levels. That leaves out states whose carrier spreads into the host's bands. Such a search misses a lower form in about 4% of cases. r²SCAN relaxed that start, and moved the light atom (Al#1) by ±0.02 Å along three axes. The other force constants began as the perfect supercell's in r²SCAN, with guessed springs for new bonds. Those that a local mode needs were then calculated, by further moves along it, until at least 95% of it lay along calculated moves. That analysis is by our own code. To compare methods, r²SCAN, the screened hybrid HSE06 and the GGAs PBEsol and RPBE were each set to relax the defect in a cell of 80 sites with one k-point, and to move it there along the highest of those modes, up to three (only the highest of a degenerate set), allowing for a small change in their shape. All keep that one lattice. Each method's own would change its values. There is no dispersion term, spin–orbit coupling, temperature or zero-point expansion of the lattice.", "lab_check": "For modes of heavier atoms, r²SCAN passed a check against 45 measured lines in semiconductors, with none in an oxide. It found no mode for one. Its harmonic values of the rest were 2.0% off on average and 9% at worst, and its changes between defects in one host were 8% off, with the right sign in 269 of the 270 that were over 3%. HSE06 was about 2% off, and PBEsol and RPBE 3 to 4% too low. Over both H and heavier atoms, 45 isotope shifts were 4.6% off. Most of the measured lines were read in abstracts, reviews and tables, and no mode in a gap of the host's bands was among them.", "known_error": "Most defects' modes in such crystals differ by under 3% between this cell and a smaller one. But among those for which the smaller was given up, as here, they differed by up to 15%, and no cell larger than this one was tried. Harder PAW files at 950 eV changed 115 defects' modes by 0.5% on average and 7% at most. Moving every atom changed three defects' by at most 0.2%. A mode near a band's edge can count as local in one cell and not in another, and one can be missed if it's weakly localised, above all in a gap, or if it lies mostly on a displaced neighbour. Under 1,000 cm⁻¹ HSE06's values, which come from its forces, are now and then rough. ", "definitions": "A local mode here lies outside the perfect crystal's phonon bands (over 1% above their top, or in a gap and 2.5% clear of them), and has at least 30% of its kinetic energy on the light atoms and their neighbours. The defect's other atoms may have modes of their own, which are given apart, and only where they were calculated and lie over 2% above the bands. The point group is that of the atoms within about 3 Å of the defect, to 0.05 Å. Modes that it makes degenerate are given as one, at their mean, since the cell's shape and its k-points can split them, and can lower the point group too. Wavenumbers are harmonic unless they're called anharmonic, and are for each element's commonest isotope. Whether a mode shows in infrared absorption or Raman scattering isn't calculated. A light atom's force constants and own wavenumbers are with every other atom held, along its three principal axes, and aren't lines of a spectrum. Its quartiles are those of the wavenumbers among which its kinetic energy along that axis is shared once all atoms move. Inside the host's bands these are rough, since they rest mostly on the perfect crystal's force constants, and are no sharp lines. A small v is a vacancy.", "notes": ["The perfect host's force constants were calculated with the PAW file In_d_GW in place of In_d.", "A smaller cell, of 80 sites, was tried first and given up. A light atom's bond came out 0.9% off the search's.", "HSE06 has no value for a mode that may mix strongly with others in that method, or that it found unstable.", "PBEsol has no values, as by our test it relaxed to another structure, or put the unpaired electrons elsewhere.", "RPBE has no values, as by our test it relaxed to another structure, or put the unpaired electrons elsewhere."], "structure_in_r²SCAN": {"shape": "One Al lies on a 6-fold site of In, with 6 O at 1.92 to 2.05 Å. One Ga lies on a 6-fold site of In, with 5 O at 1.92 to 2.07 Å. Those two atoms are 3.55 Å apart.", "point_group": "C1", "atoms_Å": {"Al#1": "0.000 0.000 0.000", "O#2": "-1.307 -1.202 0.736", "O#3": "1.345 1.201 -0.696", "O#4": "1.248 -0.795 1.258", "O#5": "-0.822 1.330 1.207", "O#6": "0.804 -1.258 -1.311", "O#7": "-1.029 1.037 -1.440", "Ga#8": "-0.119 2.673 -2.332", "O#9": "-3.634 -1.270 -1.042"}, "largest_force_left_eV/Å": 0.009}, "electrons_in_r²SCAN": {"net_spin_μB": 1, "moments_in_the_atoms'_spheres_μB": {"O#3": 0.56, "O#7": 0.17}, "least_gap_within_one_spin_at_the_k_point_eV": 0.57, "energies_of_other_net_spins_above_it_unrelaxed_with_80_sites_and_one_k_point_eV": {"3 μB": 2.52}}, "top_of_the_host's_phonon_bands_in_r²SCAN": "628 cm⁻¹, from the force constants of a perfect cell of 160 sites. Those lack the long-range field of the longest longitudinal optical waves, which may lie higher, or in a gap. Without that field a gap among the optical bands can also close, and a mode in it then isn't listed.", "local_modes": [{"r²SCAN_wavenumber_cm⁻¹": 280, "degeneracy": 1, "lies": "in the gap between the host's phonon bands, from 259 to 290 cm⁻¹", "motion": "It's mostly a motion of other atoms, with under a tenth of its kinetic energy on Al#1.", "shares_of_its_kinetic_energy": {"O#2": 0.12, "Al#1": 0.08, "O#5": 0.06, "O#9": 0.06, "O#4": 0.04, "O#7": 0.03, "O#6": 0.03, "O#3": 0.02}, "moves_for_a_longest_of_1": {"Al#1": "0.15 -0.62 -0.11", "O#2": "0.53 -0.74 0.42", "O#3": "0.18 -0.38 -0.13", "O#4": "0.47 -0.39 -0.09", "O#5": "0.29 -0.66 -0.13", "O#6": "-0.45 -0.17 0.15", "O#7": "-0.42 -0.05 -0.31", "Ga#8": "0.03 0.12 -0.04", "O#9": "0.44 0.45 0.35"}, "changes_of_bonds_with_those_moves": {"Al#1–O#3": 0.18, "Al#1–O#4": 0.13, "Al#1–O#6": -0.7, "Al#1–O#7": 0.72}, "by_method_with_80_sites_and_one_k_point_cm⁻¹": {"r²SCAN": 269, "HSE06": 264}, "methods'_range_as_%_of_their_mean": 1.8}, {"r²SCAN_wavenumber_cm⁻¹": 275, "degeneracy": 1, "lies": "in the gap between the host's phonon bands, from 259 to 290 cm⁻¹, but so near them that the longest longitudinal optical waves, which the cell lacks, may reach it", "motion": "It's mostly a motion of other atoms, with under a tenth of its kinetic energy on Al#1.", "shares_of_its_kinetic_energy": {"O#7": 0.12, "O#3": 0.12, "O#2": 0.09, "Al#1": 0.07, "O#4": 0.05, "O#6": 0.04, "Ga#8": 0.03}, "moves_for_a_longest_of_1": {"Al#1": "-0.51 -0.28 0.02", "O#2": "-0.68 0.39 -0.32", "O#3": "-0.50 -0.11 0.85", "O#4": "-0.36 -0.44 0.25", "O#5": "-0.19 -0.06 0.01", "O#6": "-0.48 0.36 -0.03", "O#7": "-0.52 0.75 -0.41", "Ga#8": "0.24 -0.06 -0.04", "O#9": "-0.12 -0.17 -0.25"}, "changes_of_bonds_with_those_moves": {"Al#1–O#2": -0.43, "Al#1–O#3": -0.18, "Al#1–O#4": 0.31, "Al#1–O#6": -0.37, "Al#1–O#7": 0.83}, "note": "In a cell of 80 sites with one k-point it changed its shape, or by over 6%, so its value is less sure, and the methods aren't compared on it."}, {"r²SCAN_wavenumber_cm⁻¹": 271, "degeneracy": 1, "lies": "in the gap between the host's phonon bands, from 259 to 290 cm⁻¹, but so near them that the longest longitudinal optical waves, which the cell lacks, may reach it", "shares_of_its_kinetic_energy": {"Al#1": 0.15, "O#3": 0.09, "O#7": 0.07, "O#4": 0.07, "O#5": 0.04, "O#6": 0.04, "Ga#8": 0.03}, "moves_for_a_longest_of_1": {"Al#1": "0.24 -0.20 0.92", "O#2": "0.10 -0.13 0.15", "O#3": "-0.74 0.06 0.67", "O#4": "-0.22 -0.20 0.79", "O#5": "-0.15 -0.20 0.63", "O#6": "0.51 -0.27 0.35", "O#7": "0.08 -0.15 0.85", "Ga#8": "-0.10 0.07 -0.25", "O#9": "0.06 0.08 0.17"}, "changes_of_bonds_with_those_moves": {"Al#1–O#2": -0.24, "Al#1–O#3": -0.43, "Al#1–O#4": -0.38, "Al#1–O#6": 0.53, "Al#1–O#7": 0.15}, "by_method_with_80_sites_and_one_k_point_cm⁻¹": {"r²SCAN": 266, "HSE06": 265}, "methods'_range_as_%_of_their_mean": 0.4}], "light_atoms_in_r²SCAN": [{"atom": "Al#1", "neighbours_Å": {"O#2": 1.922, "O#3": 1.933, "O#4": 1.942, "O#5": 1.975, "O#6": 1.987, "O#7": 2.052}, "principal_axes": [{"axis": "-0.69 -0.48 0.54", "force_constant_eV/Å²": 16.3, "own_wavenumber_cm⁻¹": 405, "quartiles_cm⁻¹": [290, 410, 460]}, {"axis": "-0.49 0.86 0.13", "force_constant_eV/Å²": 12.2, "own_wavenumber_cm⁻¹": 350, "quartiles_cm⁻¹": [290, 330, 390]}, {"axis": "-0.53 -0.17 -0.83", "force_constant_eV/Å²": 9.65, "own_wavenumber_cm⁻¹": 312, "quartiles_cm⁻¹": [250, 270, 350]}]}], "bonds_by_method_with_80_sites_and_one_k_point_Å": {"mean from Al#1 to O#2, O#3, O#4, O#5 and O#6": {"r²SCAN": 1.957, "HSE06": 1.966}}, "host_crystal": {"primitive_cell_Å": ["5.0785 5.0785 5.0785", "5.0785 -5.0785 -5.0785", "-5.0785 5.0785 -5.0785"], "supercell_matrices": {"160 sites": [[-1, 1, 0], [-1, -1, -2], [-1, -2, -1]], "80 sites": [[1, 0, 1], [0, 1, 1], [-1, -1, 0]]}}, "run_times": ["r²SCAN relaxation, force constants and local modes, in VASP, in the small cell (80 atoms): 13,743 s on 16 vCPUs (Intel Xeon).", "r²SCAN relaxation, force constants and local modes, in VASP, in the main cell (160 atoms): 40,874 s on 32 vCPUs (AMD EPYC).", "r²SCAN relaxation and displacements, in VASP, in the small cell (80 atoms): 2,276 s on 16 vCPUs (AMD EPYC).", "HSE06 relaxation and displacements, in VASP, in the small cell (80 atoms): 11,548 s on 32 vCPUs (AMD EPYC).", "PBEsol relaxation and displacements, in VASP, in the small cell (80 atoms): 3,056 s on 16 vCPUs (AMD EPYC).", "RPBE relaxation and displacements, in VASP, in the small cell (80 atoms): 2,913 s on 16 vCPUs (AMD EPYC).", "r²SCAN single point at another spin, in VASP, in the small cell (80 atoms): 299 s on 16 vCPUs (AMD EPYC)."]}